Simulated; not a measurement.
{"formula": "SrMgSn6", "space_group": "Amm2", "property": "electric field gradients and quadrupole couplings", "method": {"name": "r²SCAN", "program": "dft", "known_error": "In our tests on 74 crystals, 83 quadrupole couplings of various elements lay typically 10% from the measured ones, and within 25% four times in five, though small ones can be far off."}, "notes": ["The gradients are for atoms at rest. Vzz is the tensor's principal value of largest size. A coupling is the size of eQVzz/h, for the isotope's tabulated quadrupole moment Q (Stone, IAEA, INDC(NDS)-0833, 2021). A site's number counts its element's sites in the structure's order.", "Spin–orbit coupling is left out, which can move the gradients at and beside Sn. In our tests it moved some heavy elements' by next to nothing, and Bi's in Bi₂Se₃ by over half.", "The remaining notes are on the crystal's structure and ground state.", "r²SCAN puts grey tin, the reference for Sn, about 0.1 eV per atom too far below white tin, the metal (against the real difference in Mehl et al., arXiv:2010.07168). So a metal's formation energy can be about 0.1 eV too high for each Sn atom, as our fit to measured intermetallics also finds, with a wide scatter. That changes its energy above the hull only where elemental Sn is a competing phase."], "caution": "Some of these results are doubtful; see the notes after them.", "structure": {"cell": {"a": 4.529, "b": 8.619, "c": 11.874}, "sites": [["Sr", "2a", 0, 0, 0], ["Mg", "2b", 0.5, 0, 0.2638], ["Sn", "2a", 0, 0, 0.456], ["Sn", "2b", 0.5, 0, 0.7816], ["Sn", "4d", 0, 0.2399, 0.2622], ["Sn", "4e", 0.5, 0.218, 0.5853]], "relaxed_in": "r²SCAN", "starting_structure": "a calculated one from the Alexandria database"}, "values": {"sites": {"Sr": {"Vzz_1e21_V_per_m2": 1.99, "asymmetry": 0.33, "isotope": "87Sr", "quadrupole_coupling_size_MHz": 14.6, "highest_NQR_line_MHz": 2.42}, "Mg": {"Vzz_1e21_V_per_m2": 0.51, "asymmetry": 0.94, "Vzz_axis": "along c", "isotope": "25Mg", "quadrupole_coupling_size_MHz": 2.47, "highest_NQR_line_MHz": 0.66}, "Sn1": {"Vzz_1e21_V_per_m2": -6.46, "asymmetry": 0.88}, "Sn2": {"Vzz_1e21_V_per_m2": -14.0, "asymmetry": 0.09}, "Sn3": {"Vzz_1e21_V_per_m2": -9.64, "asymmetry": 0.75}, "Sn4": {"Vzz_1e21_V_per_m2": -8.35, "asymmetry": 0.72}}}, "ground_state": {"method": "r²SCAN", "program": "dft", "energy_above_hull_meV_per_atom": 139, "magnetic_order": "none"}, "notes_on_the_results": {"notes": ["At Sr, Sn1, Sn2, Sn3 and Sn4, a coarser mesh of k-points may change the gradient by up to a quarter, or by 0.04 × 10²¹ V/m² where it is small.", "Where the asymmetry is near 1, Vzz's sign and axis say little."]}, "run_times": {"this_property": ["r²SCAN single point with electric field gradients, 2 runs (8 atoms): 20 s (864 k-points) and 30 s (1,728 k-points) on 16 vCPUs (AMD EPYC)."]}}